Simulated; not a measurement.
{"formula": "Cu5AuZn7", "space_group": "Imm2", "property": "orbital make-up of the electronic states", "method": {"name": "r²SCAN, with Löwdin's projections of the states", "program": "our DFT code", "known_error": "In our tests on 61 crystals, our DFT code and VASP agreed within 0.05 eV on a centre and 1 point on a share nine times in ten, but another choice of orbitals often changes a share by 10 to 60% of itself, and typically moves a centre by 0.1 eV, or by 0.3 for an early metal's d and 0.7 for a metal's p."}, "notes": ["Our DFT code projects the states on free atoms' orbitals, made orthogonal by Löwdin's method, and our own script averages over energy, so counts and shares are approximate.", "A shell's centre is the mean energy of the middle 80% of its filled states, over all its element's atoms, and its marks are the means around their 10% and 90% points. Its count includes its share of the bonds, so a formally empty shell has one too.", "In our tests against measurement (in arXiv:1505.05245 and arXiv:2007.11150), r²SCAN put the d states of Zn and Cd 1.6 to 3.2 eV too high.", "Energies are from the Fermi level, and states are counted down to −12 eV, or −17 for Zn 3d. A shell may have gaps between its marks, so its centre is a mean and needn't be a level. Weight in a distant band can pull a mark far out, and the centre too.", "Densities of states are of both spins, and are converged to about 5%, except beside narrow peaks and in dips. Those at the Fermi level are averaged over about 0.1 eV, so beside a steep edge they take in its tail.", "These states are calculated without spin–orbit coupling, which would split Au 5d."], "caution": "Some of these results are doubtful; see the notes after them.", "values": {"filled_shells": {"Cu 3d": {"electrons_per_atom": 9.8, "centre_eV": -3.36, "lower_mark_eV": -4.6, "upper_mark_eV": -2.4}, "Au 5d": {"electrons_per_atom": 9.8, "centre_eV": -4.61, "lower_mark_eV": -6.1, "upper_mark_eV": -3.1}, "Zn 3d": {"electrons_per_atom": 10.0, "centre_eV": -7.63, "lower_mark_eV": -8.2, "upper_mark_eV": -7.0}}, "states_at_the_fermi_level_per_eV_per_atom": 0.25, "mean_states_per_eV_per_atom_in_ranges_from_the_fermi_level": {"−1.5 to 0 eV": 0.3, "−0.3 to 0 eV": 0.27, "0 to 0.3 eV": 0.22, "0 to 1.5 eV": 0.19}, "shares_at_the_fermi_level_percent": {"Cu 3d": 11, "Au 5d": 2, "Zn 3d": 1, "the rest": 86}, "states_at_the_fermi_level_per_eV_per_atom_of_its_element": {"Cu 3d": 0.07, "Au 5d": 0.054, "Zn 3d": 0.005}}, "structure": {"cell": {"a": 4.945, "b": 8.46, "c": 8.428}, "sites": [["Cu", "2a", 0, 0, 0], ["Cu", "8e", 0.2475, 0.2539, 0.008], ["Au", "2b", 0, 0.5, 0.231], ["Zn", "2a", 0, 0, 0.5208], ["Zn", "2b", 0, 0.5, 0.5639], ["Zn", "2b", 0, 0.5, 0.8927], ["Zn", "4d", 0, 0.1658, 0.2552], ["Zn", "4d", 0, 0.1844, 0.761]], "relaxed_in": "r²SCAN", "starting_structure": "a calculated one from the Alexandria database"}, "ground_state": {"method": "r²SCAN", "program": "our DFT code", "energy_above_hull_meV_per_atom": 65, "magnetic_order": "none"}, "notes_on_the_results": {"notes": ["Within 1.5 eV of the Fermi level the density of states, per eV and atom and averaged over about 0.1 eV, is highest (0.33) at −0.60 eV. Within 1.5 eV of the Fermi level it is lowest (0.14) at +0.75 eV.", "The rest of the states lies in shells that aren't named, such as most elements' outer s, or in no orbital, as between the atoms. At the Fermi level it is so large that the named shells are a poor description. Most metals' empty p shells aren't projected on, so their neighbours' counts and shares take in part of that weight."]}, "run_times": {"this_property": ["Our DFT code, r²SCAN single point with density of states (13 atoms, 8×8×8 k-mesh, 15×15×15 k-mesh for the density of states): 3.3 min on 16 vCPUs (Intel Xeon)."]}}